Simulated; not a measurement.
{"formula": "Co8O2(TeO6)(AsO4)2", "space_group": "P2_1/c", "property": "Bader charges", "method": {"name": "r²SCAN+U (U = 2.3 eV on Co), with Bader's analysis of the density", "program": "our DFT code", "known_error": "In our tests on over 100 crystals, our DFT code's and VASP's mean charges of an element differed by 0.01 e in the median, and by about 0.3 e at most, in perchlorates, where our DFT code's match a calculation with all the electrons."}, "notes": ["Sites are numbered by element in the order of the structure's list, and are given only where an element's atoms differ by 0.05 e or more.", "A Bader charge is not an oxidation state: in a salt it's usually smaller, and in an alloy it also counts how the atoms share the space.", "Our own script averages the atoms' charges, and gives any maximum of the density on a bond between two like atoms of a non-metal or metalloid to those atoms.", "The values leave out spin–orbit coupling.", "The remaining notes are on the crystal's structure and ground state.", "The crystal's structure is within 0.1 Å of space group Cmce.", "In our tests on oxides, the gap in r²SCAN with a U missed measured ones by 0.5 eV on average, and was about as often too wide as too narrow.", "r²SCAN+U can choose the wrong magnetic order, or give one to a crystal that really has none.", "With a U, an order of the d orbitals can distort a crystal far more than it really does."], "values": {"mean_charges_e": {"Co": 1.42, "As": 2.83, "Te": 3.39, "O": -1.27}, "charges_of_unlike_sites_e": {"Co1": 1.39, "Co2": 1.38, "Co3": 1.44, "Co4": 1.45, "O1": -1.28, "O2": -1.28, "O3": -1.28, "O4": -1.32, "O5": -1.27, "O6": -1.25, "O7": -1.25, "O8": -1.25}, "mean_basin_volumes_Å3": {"Co": 9.8, "As": 7.7, "Te": 8.5, "O": 12.6}}, "structure": {"cell": {"a": 12.238, "b": 8.494, "c": 6.033, "beta": 104.05}, "sites": [["Co", "4e", 0.1153, 0.1268, 0.555], ["Co", "4e", 0.1494, 0.7458, 0.3229], ["Co", "4e", 0.2721, 0.0272, 0.1353], ["Co", "4e", 0.3877, 0.7497, 0.9419], ["As", "4e", 0.3797, 0.1086, 0.6882], ["Te", "2a", 0, 0, 0], ["O", "4e", 0.0172, 0.7274, 0.5099], ["O", "4e", 0.1165, 0.0041, 0.8333], ["O", "4e", 0.1186, 0.0063, 0.2777], ["O", "4e", 0.2619, 0.7181, 0.6285], ["O", "4e", 0.2632, 0.23, 0.6297], ["O", "4e", 0.3717, 0.5054, 0.4127], ["O", "4e", 0.3729, 0.505, 0.9561], ["O", "4e", 0.4929, 0.2273, 0.7467]], "relaxed_in": "r²SCAN+U (U = 2.3 eV on Co)", "starting_structure": "a measured one from the Crystallography Open Database"}, "ground_state": {"method": "r²SCAN+U", "program": "our DFT code", "energy_above_hull_meV_per_atom": 0, "magnetic_order": "antiferromagnetic"}, "notes_on_the_results": {"notes": ["The remaining notes are on the crystal's structure and ground state.", "The crystal's relaxation began in space group Cmce with 54 atoms in the primitive cell, and didn't keep that symmetry."]}, "run_times": {"this_property": ["Our DFT code, r²SCAN+U single point with Bader charges (54 atoms, 72 k-points, spin-polarised): 8.7 min on 16 vCPUs (AMD EPYC)."]}}